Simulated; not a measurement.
{"formula": "Y2SiP", "space_group": "Cmcm", "property": "relaxed structure and formation energy", "method": {"name": "r²SCAN", "program": "dft", "known_error": "On compounds other than oxides and halides in our tests, it missed measured formation enthalpies by 0.06 eV per atom and volumes by 1.6% on average. Its competing phases and elements may have used any of our builds. Put on one zero, their energies agreed within 0.13 meV per atom in nine of ten, but about one magnetic run in fifty ended in another state."}, "notes": ["A learned potential took the relaxation's first steps, and DFT finished it. No distortion of lower symmetry was looked for, except any that an order of spins or orbitals brings, so the crystal may be unstable against one.", "The hull is built from a list of measured and predicted phases of these elements, in the same method. Most of those were relaxed by a learned potential and then loosely by DFT, which in a few left the potential's cell as it was.", "In our tests the cohesive energies of 22 transition metals missed by 0.4 eV per atom on average, and a compound carries its elements' errors in proportion.", "The states at the Fermi level are averaged over about 0.1 eV.", "A label such as Y1 counts that element's sites, in the structure's order.", "Our list of phases has no other structure of this formula, so none was compared."], "structure": {"cell": {"a": 4.153, "b": 22.214, "c": 3.907}, "sites": [["Y", "4c", 0, 0.0661, 0.25], ["Y", "4c", 0, 0.3131, 0.25], ["Si", "4c", 0, 0.4637, 0.25], ["P", "4c", 0, 0.1879, 0.25]], "relaxed_in": "r²SCAN", "before_relaxation": {"source": "a calculated one from the Alexandria database", "space_group": "Cmcm", "cell": {"a": 4.153, "b": 22.239, "c": 3.902}, "sites": [["Y", "4c", 0, 0.0667, 0.25], ["Y", "4c", 0, 0.3129, 0.25], ["Si", "4c", 0, 0.4637, 0.25], ["P", "4c", 0, 0.1881, 0.25]]}}, "values": {"formation_energy_eV_per_atom": -1.367, "energy_above_hull_meV_per_atom": 19, "cohesive_energy_eV_per_atom": 5.44, "band_gap_eV": 0.0, "states_at_fermi_level_per_eV_per_atom": 0.29, "unenhanced_sommerfeld_coefficient_mJ_per_K2_per_mol_of_atoms": 0.68, "density_g_per_cm3": 4.37, "volume_Å3_per_atom": 22.52, "magnetic_order": "none", "dimensions_of_bonding": 3, "is_polar": false, "nearest_neighbours_Å": {"Si–Si": 2.53, "Y–P": 2.7}, "neighbours": {"Y1": "1 P at 2.70 Å, 6 Si (4 at 2.93 and 2 at 3.08 Å) and 2 Y at 3.53 Å", "Y2": "5 P (1 at 2.78 and 4 at 2.85 Å) and 1 Si at 3.35 Å [YP₅ square pyramid]", "Si": "2 Si at 2.53 Å (101° apart) and 7 Y (4 at 2.93, 2 at 3.08 and 1 at 3.35 Å)", "P": "6 Y (1 at 2.70, 1 at 2.78 and 4 at 2.85 Å) [PY₆ octahedron, angles 86 to 93°]"}, "lowest_mixture_of_other_formulas": [{"formula": "YP", "space_group": "Fm-3m", "share_of_atoms": 0.5, "formation_energy_eV_per_atom": -1.872, "structure_is_from": "the Materials Project"}, {"formula": "YSi", "space_group": "Cmcm", "share_of_atoms": 0.5, "formation_energy_eV_per_atom": -0.9, "structure_is_from": "the Materials Project"}], "energy_above_that_mixture_meV_per_atom": 19}, "notes_on_the_results": {"notes": ["Through its 1 P, Y1 shares corners with 5 Y (Y–P–Y 90 to 180°). Through its 5 P, Y2 shares edges with 8 Y, and corners with 9 Y (Y–P–Y 90 to 180°). That count leaves out Si.", "The formation energy is relative to hcp Y (ferromagnetic in r²SCAN, unlike the real metal; the moments lower that metal by about 40 meV per Y atom), diamond Si and black P (measured enthalpies usually start from red P or else from white P, which lies higher).", "The relaxed crystal is itself among the listed phases, one from Alexandria.", "No lower state came from starting with parallel or opposed spins.", "Its electrons could fill whole bands, but these overlap the next by at least 1.31 eV."]}, "run_times": {"relaxation_and_ground_state": ["The learned potential PET-MAD, first guess at the structure, which DFT may not use (8 atoms): 12 s on 4 vCPUs (Intel Xeon).", "r²SCAN single point, 13 runs: from 4 s (8 atoms, 270 k-points, light settings) to 37 s (16 atoms, 135 k-points, spin-polarised, light settings) on 4 vCPUs, summing to 4.2 min.", "r²SCAN single point (16 atoms, 100 k-points, spin-polarised, light settings): 10 s on 16 vCPUs (AMD EPYC).", "r²SCAN relaxation (8 atoms, 200 k-points, 6 steps): 18 s on 4 vCPUs (AMD EPYC).", "r²SCAN single point with band energies (8 atoms, 240 k-points, bands at 212 k-points): 16 s on 4 vCPUs (Intel Xeon 6975P-C).", "Together these used 22 vCPU-minutes."]}}